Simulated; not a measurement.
{"property": "XPS core-level shifts at a defect", "host": "crystalline InGaZnO₄, with Ga and Zn ordered in rows", "formula": "InGaZnO4", "space_group": "P2/m", "defect": "Sn on a site of In next to a vacancy of Zn", "symbol": "Sn_In–v_Zn(-1)", "charge": -1, "series": ["Core-level shifts of Sn in crystalline InGaZnO₄, with Ga and Zn ordered in rows", "Core-level shifts of the host's atoms around a guest on a site of In next to a vacancy of Zn in crystalline InGaZnO₄, with Ga and Zn ordered in rows"], "method": "Every value is calculated by DFT, and not measured, in the plane-wave PAW program VASP 6.6.1. The cell has 168 sites, on a lattice from r²SCAN in our DFT code, with one mean-value k-point, a cutoff of 410 eV, a finer grid for the density than usual and the PAW files Ga_d_GW, In_d, O, Sn_d and Zn. The start is the lowest state of this charge in an earlier search of many sites, shapes and spins, in r²SCAN and HSE06. Its relaxation is in the meta-GGA r²SCAN, as a closed shell. That state's bonds, charges and core levels are used to choose at most three atoms, within 5.5 Å of the defect. On that structure, r²SCAN, the screened hybrid HSE06 and the GGA PBEsol give each one's binding energy as the difference of two total energies (ΔSCF), without and with a whole core hole. Its electron leaves the cell, the valence electrons relax, and the atoms and the other core electrons are held. The hole has no spin, and there is no spin–orbit coupling. Such an energy holds a constant of the PAW file, so only its shift is given, from a reference in the same supercell. Our own code aligns each cell with the perfect one by its far atoms' core levels, and takes out the potential of a charged defect's images, as Kumagai and Oba's point charges (Phys. Rev. B 89, 195205) in the crystal's calculated static permittivity. Bader charges are from critic2, with the smooth valence density summed in the whole density's basins, so they can differ from all-electron ones. The warm-ups start from neutral atoms' density, which in a charged cell draws a harmless warning from VASP's mixer (BRMIX).", "definitions": "A positive shift is to a higher binding energy. It's that between two peaks of one sample, with one Fermi level, in the limit of few defects. A defect that moves the Fermi level also moves all the peaks together, which isn't counted. A charged defect's own potential is counted, with no screening by free carriers or by a nearby defect of the other sign. The initial-state part is from the Kohn–Sham core level in the ground state, and the screening part is the rest, which is negative where the electrons screen the hole better than at the reference. The final state is the one that an SCF with a closed shell reached, and there are no satellites, widths or intensities. Few atoms lie beside a dilute defect, so a shift doesn't show that its peak could be seen. A small v is a vacancy.", "lab_check": "This method missed its lab check, whose mark was a mean miss of 25%. On 36 shifts of a host's atom with one or two known bonds changed, r²SCAN's mean miss was 0.63 eV, or 56% of the measured shifts' mean size (59% in HSE06 and 52% in PBEsol). Of the 34 that were measured at 0.3 eV or more, it gave 33 the right sign and 1 almost no shift, but it gave the smaller shift of Si–H in silicon the wrong sign. All are lines of O, C, Si, Ge or As, so no metal's line was checked, and none was measured at a lone defect in a bulk crystal. They are of the same bond at a surface, at an interface or in a film, where its strain, screening and charge differ. Our shift was too large in 13 of the 14 where our defect was charged (mostly O–H), and too small in 15 of the 22 where it was neutral. On 6 shifts between two forms of a guest, mostly in heavily doped or implanted samples, r²SCAN's mean miss was 2.55 eV (89%), with every sign right. Most of that miss is from two shifts in SiO₂ between forms of opposite charge, which it made about 2.5 times too large.", "known_error": "In our tests in r²SCAN, a cell about twice as large moved 35 shifts at 16 charged defects by a mean 0.02 eV (1.5% of their mean size) and at most 0.08, and 12 shifts at 6 neutral ones by a mean 0.04 eV (6%) and at most 0.15, at a deep defect in silicon. A cutoff of 600 eV with harder PAW files for the light elements moved 20 shifts by a mean 0.01 eV (0.7%). Like atoms' core levels in the perfect cells differ by up to 0.04 eV, and mostly by under 0.01, so a shift of under 0.1 eV means little. Searching 61 defects again, with three times the random moves, found a lower state at 7 of their 183 stable charges (4%).", "lines": [{"line": "Sn 3d", "atom": "Sn1", "which": "the defect's own Sn", "neighbours_in_r²SCAN": "6 O at 2.02 to 2.16 Å", "Bader_charge_in_r²SCAN_e": 2.48, "against": "the line of Sn_Ga(+1) in the same crystal", "shift_eV": {"r²SCAN": -0.95, "HSE06": -0.99, "PBEsol": -0.93}, "agreement_between_methods": "The three methods agree on the sign. They span 0.06 eV, or 6% of their mean size.", "parts_in_r²SCAN_eV": {"initial_state": -0.93, "screening": -0.02}, "alignment_and_images_included_in_r²SCAN_eV": -0.69, "reference_sites_in_r²SCAN": [{"neighbours": "5 O at 1.97 to 2.12 Å", "Bader_charge_e": 2.44}]}, {"line": "O 1s", "atom": "O2", "which": "the O whose bonds the defect changes most, or one of several such, which is on or near a site of its own, 2.0 Å from the nearest part of the defect", "neighbours_in_r²SCAN": "1 Sn at 2.02 Å and 2 In at 2.12 to 2.13 Å", "Bader_charge_in_r²SCAN_e": -1.22, "against": "the line of O on the same kind of site in the perfect crystal", "shift_eV": {"r²SCAN": -0.58, "HSE06": -0.56, "PBEsol": -0.57}, "shift_from_the_mean_line_of_all_its_sites_eV": {"r²SCAN": -0.81, "HSE06": -0.79, "PBEsol": -0.8}, "agreement_between_methods": "The three methods agree on the sign. They span 0.02 eV, or 4% of their mean size.", "parts_in_r²SCAN_eV": {"initial_state": -0.58, "screening": 0.0}, "alignment_and_images_included_in_r²SCAN_eV": -0.33, "reference_sites_in_r²SCAN": [{"share": 0.25, "neighbours": "2 Ga at 1.88 to 2.15 Å and 2 Zn at 1.97 to 1.98 Å", "Bader_charge_e": -1.3, "shift_from_the_mean_eV": 0.07}, {"share": 0.25, "neighbours": "2 Ga at 1.89 to 1.90 Å and 2 Zn at 1.99 to 2.34 Å", "Bader_charge_e": -1.3, "shift_from_the_mean_eV": 0.27}, {"is_this_atom's": true, "share": 0.25, "neighbours": "1 Zn at 1.98 Å and 3 In at 2.15 to 2.17 Å", "Bader_charge_e": -1.28, "shift_from_the_mean_eV": -0.24}, {"share": 0.25, "neighbours": "1 Ga at 1.94 Å and 3 In at 2.21 to 2.23 Å", "Bader_charge_e": -1.3, "shift_from_the_mean_eV": -0.1}]}, {"line": "O 1s", "atom": "O8", "which": "of the O at and around the defect, the one with the largest initial-state shift, which is on or near a site of its own, 2.1 Å from the nearest part of the defect", "neighbours_in_r²SCAN": "2 Ga at 1.84 Å and 1 Zn at 2.12 Å", "Bader_charge_in_r²SCAN_e": -1.27, "against": "the line of O on the same kind of site in the perfect crystal", "shift_eV": {"r²SCAN": -1.12, "HSE06": -1.16, "PBEsol": -1.08}, "shift_from_the_mean_line_of_all_its_sites_eV": {"r²SCAN": -0.86, "HSE06": -0.88, "PBEsol": -0.81}, "agreement_between_methods": "The three methods agree on the sign. They span 0.08 eV, or 7% of their mean size.", "parts_in_r²SCAN_eV": {"initial_state": -1.18, "screening": 0.06}, "alignment_and_images_included_in_r²SCAN_eV": -0.31, "reference_sites_in_r²SCAN": [{"share": 0.25, "neighbours": "2 Ga at 1.88 to 2.15 Å and 2 Zn at 1.97 to 1.98 Å", "Bader_charge_e": -1.3, "shift_from_the_mean_eV": 0.07}, {"is_this_atom's": true, "share": 0.25, "neighbours": "2 Ga at 1.89 to 1.90 Å and 2 Zn at 1.99 to 2.34 Å", "Bader_charge_e": -1.3, "shift_from_the_mean_eV": 0.27}, {"share": 0.25, "neighbours": "1 Zn at 1.98 Å and 3 In at 2.15 to 2.17 Å", "Bader_charge_e": -1.28, "shift_from_the_mean_eV": -0.24}, {"share": 0.25, "neighbours": "1 Ga at 1.94 Å and 3 In at 2.21 to 2.23 Å", "Bader_charge_e": -1.3, "shift_from_the_mean_eV": -0.1}]}], "structure_in_r²SCAN": {"shape": "One Sn lies on a 6-fold site of In, with 6 O at 2.02 to 2.16 Å. A 5-fold site of Zn is empty, 3.50 Å from the Sn. The site of In that holds Sn is of kind 1 of 2, which has 6 O at 2.17 to 2.23 Å in the perfect crystal.", "largest_force_eV_per_Å": 0.02, "triplet_above_the_closed_shell_at_this_structure_and_k_point_eV": 2.55, "nearest_and_most_shifted_atoms": {"columns": "atom, x, y and z (Å from the defect's middle), Bader charge (e), and initial-state shift (eV; Ga 2p, In 3d, O 1s, Sn 3d and Zn 2p) from its own site in the perfect crystal, or for one of the defect's own atoms from its reference", "rows": ["Sn1 0.002 0.935 -1.477 +2.48 -0.93", "O2 -0.033 -0.863 -0.558 -1.22 -0.58", "O3 0.051 1.075 1.965 -1.27 -1.17", "O4 -1.602 1.851 -0.512 -1.29 +0.12", "O5 1.790 -1.906 1.944 -1.27 -1.16", "O6 1.615 0.094 -2.515 -1.29 +0.01", "O7 0.027 2.766 -2.502 -1.29 +0.16", "O8 -1.817 -1.983 1.802 -1.27 -1.18", "O9 1.575 1.880 -0.389 -1.31 +0.05", "O10 -1.596 0.069 -2.644 -1.31 -0.01", "O11 0.097 -0.890 4.049 -1.29 -0.94", "Zn12 -1.596 -1.858 3.912 +1.35 -0.63", "Ga13 1.690 -1.856 3.911 +1.94 -0.69", "Ga14 0.048 0.977 3.926 +1.93 -0.71", "Zn15 -1.627 1.858 1.506 +1.33 -0.43", "In16 1.622 -1.877 -1.445 +1.93 -0.18"]}, "references": {"Sn_Ga(+1)": "One Sn lies on a 5-fold site of Ga, with 5 O at 1.97 to 2.12 Å."}, "primitive_cell_Å": ["6.6346 0.0248 0.0275", "-1.6479 2.8543 0.0000", "1.6985 0.9806 8.6074"], "supercell_matrix": [[-2, -3, 1], [0, 3, -1], [-1, -3, -1]], "nearest_image_Å": 13.2}, "run_times": ["r²SCAN relaxation in VASP, with core levels and a triplet's single point, 2 runs (167 to 168 atoms): 2,012 to 3,264 s each on 16 vCPUs (AMD EPYC).", "r²SCAN relaxation of the perfect cell in VASP, with core levels (168 atoms): 1,183 s on 16 vCPUs (AMD EPYC).", "r²SCAN single point in VASP, and its Bader charges in critic2, 3 runs (167 to 168 atoms): 760 to 1,367 s each on 16 vCPUs (AMD EPYC).", "r²SCAN single points without a core hole and with each, in VASP, from a semilocal warm-up, 3 runs (167 to 168 atoms): 1,573 to 3,932 s each on 16 vCPUs (AMD EPYC).", "HSE06 single point without a core hole, in VASP, from a semilocal warm-up, 3 runs (167 to 168 atoms): 2,800 to 3,777 s each on 16 vCPUs (AMD EPYC, Intel Xeon).", "HSE06 single point with a core hole, in VASP, from a semilocal warm-up, 8 runs (167 to 168 atoms): 2,747 to 3,961 s each on 16 vCPUs (AMD EPYC, Intel Xeon).", "PBEsol single points without a core hole and with each, in VASP, from a semilocal warm-up, 3 runs (167 to 168 atoms): 537 to 3,202 s each on 16 vCPUs (AMD EPYC).", "PBEsol single point without a core hole, in VASP, from a semilocal warm-up (168 atoms): 293 s on 16 vCPUs (AMD EPYC)."]}